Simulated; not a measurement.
{"formula": "V7Ge", "space_group": "Pm-3", "property": "electric field gradients and quadrupole couplings", "method": {"name": "r²SCAN", "program": "dft", "known_error": "In our tests on 74 crystals, 83 quadrupole couplings of various elements lay typically 10% from the measured ones, and within 25% four times in five, though small ones can be far off."}, "notes": ["The gradients are for atoms at rest. Vzz is the tensor's principal value of largest size. A coupling is the size of eQVzz/h, for the isotope's tabulated quadrupole moment Q (Stone, IAEA, INDC(NDS)-0833, 2021). A site's number counts its element's sites in the structure's order."], "structure": {"cell": {"a": 4.74}, "sites": [["V", "1a", 0, 0, 0], ["V", "6f", 0.2441, 0, 0.5], ["Ge", "1b", 0.5, 0.5, 0.5]], "relaxed_in": "r²SCAN", "starting_structure": "a calculated one, made by putting other elements into a structure from the Materials Project or the Crystallography Open Database and relaxing it with the learned potential PET-OMat"}, "values": {"sites": {"V1": {"Vzz_1e21_V_per_m2": 0.0}, "V2": {"Vzz_1e21_V_per_m2": -4.83, "asymmetry": 0.4, "Vzz_axis": "along ⟨100⟩", "isotope": "51V", "quadrupole_coupling_size_MHz": 6.07, "highest_NQR_line_MHz": 1.28}, "Ge": {"Vzz_1e21_V_per_m2": 0.0}}}, "ground_state": {"method": "r²SCAN", "program": "dft", "energy_above_hull_meV_per_atom": 0, "magnetic_order": "none"}, "notes_on_the_results": {"notes": ["By Löwdin's projections, V2's d orbitals hold 4.05 electrons, and dxy + dx²−y² − (dxz + dyz)/2 − dz² is −0.02, with z along the axis of Vzz. These counts move charge from anions to cations, so they compare only between sites with like neighbours, and to about 0.03 electron. A positive imbalance makes Vzz more positive, but uneven p orbitals, which aren't counted, often outweigh it."]}, "run_times": {"this_property": ["r²SCAN single point with electric field gradients (8 atoms, 3,456 k-points): 8 s on 16 vCPUs (AMD EPYC).", "r²SCAN single point with electric field gradients (8 atoms, 2,000 k-points): 11 s on 4 vCPUs (AMD EPYC).", "r²SCAN single point (8 atoms, 864 k-points): 8 s on 4 vCPUs (AMD EPYC).", "Together these used 3.4 vCPU-minutes."]}}